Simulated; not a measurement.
{"formula": "KCr2SnO8", "space_group": "P1", "property": "relaxed structure and formation energy", "method": {"name": "r²SCAN+U (U = 1 eV on Cr)", "program": "dft", "known_error": "On oxides and halides with a U in our tests, it missed measured formation enthalpies by 0.03 eV per atom and volumes by 1% on average. Its competing phases and elements may have used any of our builds. Put on one zero, their energies agreed within 0.13 meV per atom in nine of ten, but about one magnetic run in fifty ended in another state."}, "notes": ["A learned potential took the relaxation's first steps, and DFT finished it. No distortion of lower symmetry was looked for, except any that an order of spins or orbitals brings, so the crystal may be unstable against one.", "The values with spin–orbit coupling rest on a further run, with no atom moved and the spins started along c. All the others leave it out.", "The hull is built from a list of measured and predicted phases of these elements, in the same method. Most of those were relaxed by a learned potential and then loosely by DFT, which in a few left the potential's cell as it was.", "The energies of the metals with a U, and of O₂, F₂ and Cl₂, each have a shift that is fitted to measured formation enthalpies.", "A label such as Cr1 counts that element's sites, in the structure's order.", "The formation energy is relative to bcc K, Cr's fitted energy, grey Sn and O₂'s fitted energy.", "Our list of phases has no other structure of this formula, so none was compared.", "Its gap is called direct or indirect in the zone of the magnetic cell, which is twice as large as the crystal's primitive cell and folds its bands.", "r²SCAN+U can choose the wrong magnetic order, or give one to a crystal that really has none.", "With a U, an order of the d orbitals can distort a crystal far more than it really does."], "caution": "Some of these results are doubtful; see the notes after them.", "values": {"formation_energy_eV_per_atom": -1.815, "energy_above_hull_meV_per_atom": 97, "band_gap_eV": 0.56, "gap_is_direct": false, "least_direct_gap_eV": 0.58, "density_g_per_cm3": 3.55, "volume_Å3_per_atom": 15.19, "magnetic_order": "antiferromagnetic", "kind_of_order_is_decided_in_this_method": true, "net_moment_μB_per_formula_unit": 0.0, "formation_energy_with_spin_orbit_eV_per_atom": -1.813, "band_gap_with_spin_orbit_eV": 0.55, "dimensions_of_bonding": 3, "is_polar": true, "nearest_neighbours_Å": {"Cr–O": 1.59, "Sn–O": 1.99, "K–O": 2.92}, "neighbours": {"K": "11 O at 2.92 to 3.31 Å [1 more O at 3.50 Å]", "Cr1": "4 O (1 at 1.59 and 3 at 1.66 Å) [CrO₄ tetrahedron]", "Cr2": "4 O (1 at 1.60, 1 at 1.71 and 2 at 1.73 Å) [CrO₄ tetrahedron, angles 102 to 114°]", "Sn": "6 O at 1.99 to 2.11 Å [SnO₆ octahedron, angles 80 to 100°]", "O1, O2, O3, O7 and O8": "1 Cr at 1.66 to 1.73 Å, 1 Sn at 2.01 to 2.11 Å (Cr–O–Sn 133 to 145°) and 1 K at 2.92 to 3.06 Å", "O4": "1 Cr at 1.59 Å and 3 K (1 at 3.03, 1 at 3.05 and 1 at 3.10 Å)", "O5": "1 Cr at 1.60 Å and 3 K (1 at 2.93, 1 at 2.95 and 1 at 3.31 Å)", "O6": "1 Cr at 1.73 Å and 1 Sn at 1.99 Å (Cr–O–Sn 136°)"}, "shortest_distances_of_other_pairs_Å": {"Cr–Sn": 3.44, "K–Cr": 3.54, "K–Sn": 3.75}, "lowest_mixture_of_other_formulas": [{"formula": "KCr3O8", "space_group": "C2/m", "share_of_atoms": 0.5, "formation_energy_eV_per_atom": -1.953, "structure_is_from": "the Materials Project"}, {"formula": "SnO2", "space_group": "P4_2/mnm", "share_of_atoms": 0.25, "formation_energy_eV_per_atom": -1.968, "structure_is_from": "the Materials Project"}, {"formula": "K2Cr2O7", "space_group": "C2/c", "share_of_atoms": 0.229, "formation_energy_eV_per_atom": -1.938, "structure_is_from": "the Materials Project"}, {"formula": "O2", "share_of_atoms": 0.021}], "energy_above_that_mixture_meV_per_atom": 97}, "structure": {"cell": {"a": 5.16, "b": 5.247, "c": 7.671, "alpha": 88.41, "beta": 88.91, "gamma": 61.38}, "sites": [["K", "1a", 0, 0, 0], ["Cr", "1a", 0.3282, 0.3424, 0.2663], ["Cr", "1a", 0.6399, 0.6619, 0.7353], ["Sn", "1a", 0.9847, 0.9975, 0.5114], ["O", "1a", 0.0763, 0.6676, 0.333], ["O", "1a", 0.2513, 0.0843, 0.3386], ["O", "1a", 0.2939, 0.7164, 0.6768], ["O", "1a", 0.3239, 0.3473, 0.0594], ["O", "1a", 0.6432, 0.7129, 0.9403], ["O", "1a", 0.6637, 0.9397, 0.6226], ["O", "1a", 0.6649, 0.2687, 0.3281], ["O", "1a", 0.9041, 0.3268, 0.6715]], "relaxed_in": "r²SCAN+U (U = 1 eV on Cr)", "before_relaxation": {"source": "a calculated one from the Alexandria database", "space_group": "P-3", "cell": {"a": 5.332, "c": 7.917}, "sites": [["K", "1a", 0, 0, 0], ["Cr", "2d", "1/3", "2/3", 0.271], ["Sn", "1b", 0, 0, 0.5], ["O", "2d", "1/3", "2/3", 0.0656], ["O", "6g", 0.0616, 0.3371, 0.3401]]}}, "notes_on_the_results": {"notes": ["The crystal's relaxation began in space group P-3 with 12 atoms in the primitive cell, and didn't keep that symmetry.", "Through its 4 O, each Cr shares corners with 3 Sn. Through its 6 O, Sn shares corners with 6 Cr. That count leaves out K.", "Occupations of the d shells' natural orbitals, out of 1 for each spin, with U = 1 eV on Cr: Cr2, majority 0.92, 0.45, 0.43, 0.42, 0.36 and minority 0.39, 0.38, 0.37, 0.33, 0.25; Cr1, majority 0.44 × 3, 0.43, 0.42 and minority 0.44 × 3, 0.42, 0.41.", "The electrons with a U may settle in several states, and this is the lowest that a search found in this cell. The orbitals with a U have less symmetry than the starting structure, and the atoms were free to follow.", "In our tests on oxides of tetravalent or pentavalent Cr, so narrow a gap in r²SCAN with a U was typically a quarter of HSE06's. So it may be several times too narrow, though the only one that we could set against measurement was too wide."]}, "run_times": {"relaxation_and_ground_state": ["The learned potential PET-OMat, first guess at the structure, which DFT may not use (12 atoms): 12 s on 4 vCPUs (AMD EPYC).", "r²SCAN+U single point, 7 runs: from 18 s to 2.4 min (both of those: 12 atoms, 48 k-points, spin-polarised) on 4 vCPUs (Intel Xeon), summing to 5.9 min.", "r²SCAN+U single point, 28 runs (spin-polarised): from 13 s (12 atoms, 75 k-points, light settings) to 56 s (12 atoms, 256 k-points) on 16 vCPUs (Intel Xeon), summing to 11 min.", "r²SCAN+U search for the lowest filling of the orbitals, 3 runs (spin-polarised, light settings): from 38 s (24 atoms, 8 k-points) to 2.7 min (12 atoms, 18 k-points) on 4 vCPUs (Intel Xeon), summing to 6.0 min.", "r²SCAN+U relaxation, 5 runs (12 atoms): from 31 s (120 k-points, 9 steps) to 9.7 min (192 k-points, spin-polarised, 25 steps) on 16 vCPUs (Intel Xeon), summing to 17 min.", "r²SCAN+U single point with band energies, 3 runs (24 atoms, spin-polarised): from 32 s (40 k-points, bands at 15 k-points) to 3.5 min (112 k-points, bands at 186 k-points) on 16 vCPUs (Intel Xeon), summing to 5.2 min.", "r²SCAN+U+SOC single point with band energies (24 atoms, 40 k-points, bands at 15 k-points): 60 s on 16 vCPUs (Intel Xeon).", "Together these used 9.9 vCPU-hours."]}}